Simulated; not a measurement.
{"formula": "NiCl2", "space_group": "R-3m", "property": "phonon spectrum", "method": {"name": "harmonic phonons by finite displacements in r²SCAN+U+rVV10", "program": "The DFT code for the forces and phonopy 4.13 for the interpolation, with our own scripts for the force constants and sums", "known_error": "In our tests of r²SCAN on magnetic insulators, mostly with a U, the highest optical frequency at Γ, without any longitudinal shift, was typically 1% from the measured one and at worst 35% (17 crystals), and the entropy, which lacks the spins' part, up to 22% too low (4)."}, "notes": ["The force constants are from frozen waves at 8 distinct wavevectors, on a superlattice that is at least 13 Å across.", "The LO–TO splitting is from Born charges and ε∞ found by perturbation theory with PBEsol+U, on the crystal as relaxed in PBEsol+U, with a U of 6.2 eV on Ni, so the longitudinal modes and the highest frequency are less sure than the rest.", "The optical frequencies at Γ are without the shift of the longitudinal modes.", "The sums over the modes are given whether or not the crystal survives to each temperature, and leave out anharmonicity, thermal expansion and the spins' part.", "An instability between the calculated wavevectors could be missed, as could a weak one to a uniform strain.", "The Debye temperature is that of a Debye spectrum with the same mean frequency, and can lie far from the usual one, which rests on the sound waves.", "The dispersion's lines are in the reciprocal axes of the conventional cell, and run from Γ up to the wave that doubles the primitive cell. A point with * is interpolated, which is least sure for the lowest branches, and can make a real mode imaginary. At ζ = 0 the longitudinal modes have their shift for that direction.", "Wavevectors q are in the reciprocal axes of the conventional cell.", "The remaining notes are on the crystal's structure and ground state.", "In our tests on five chlorides and bromides, the gap in r²SCAN with a U was up to 1.5 eV too narrow.", "r²SCAN+U+rVV10 can choose the wrong magnetic order, or give one to a crystal that really has none."], "structure": {"cell": {"a": 3.467, "c": 17.229}, "sites": [["Ni", "3a", 0, 0, 0], ["Cl", "6c", 0, 0, 0.2562]], "relaxed_in": "r²SCAN+U+rVV10 (U = 2.4 eV on Ni)", "starting_structure": "a measured one from the Crystallography Open Database"}, "values": {"has_imaginary_modes": false, "highest_frequency_cm-1": 304, "optical_frequencies_at_gamma_cm-1": [173, 173, 225, 225, 271, 283], "highest_longitudinal_frequency_at_gamma_cm-1": 297, "frequencies_at_zone_boundary_cm-1": {"q = (0, 0, 3/2)": [26, 26, 55, 171, 171, 226, 226, 261, 304], "q = (0, 1/2, 1)": [119, 131, 166, 186, 189, 237, 255, 271, 283], "q = (1/2, 0, 1/2)": [123, 129, 171, 187, 198, 235, 256, 268, 277]}, "dispersion_cm-1": {"(ζ, 0, 0)": {"ζ = 0": [0, 0, 0, 173, 173, 225, 271, 283, 286], "ζ = 3/8*": [103, 115, 173, 177, 212, 232, 247, 262, 286], "ζ = 3/4": [69, 87, 132, 178, 221, 228, 254, 260, 276], "ζ = 9/8*": [48, 48, 77, 174, 188, 226, 251, 262, 291], "ζ = 3/2": [119, 131, 166, 186, 189, 237, 255, 271, 283]}, "(ζ, ζ, 0)": {"ζ = 0": [0, 0, 0, 173, 173, 225, 271, 283, 286], "ζ = 1/6*": [75, 104, 144, 195, 202, 235, 253, 260, 283], "ζ = 1/4": [113, 152, 173, 186, 210, 233, 258, 260, 271], "ζ = 1/3*": [126, 172, 172, 201, 204, 227, 256, 265, 267], "ζ = 1/2": [119, 131, 166, 186, 189, 237, 255, 271, 283]}, "(0, 0, ζ)": {"ζ = 0": [0, 0, 0, 173, 173, 225, 225, 271, 297], "ζ = 3/8*": [10, 10, 21, 173, 173, 226, 226, 270, 298], "ζ = 3/4*": [19, 19, 39, 172, 172, 226, 226, 266, 301], "ζ = 9/8*": [24, 24, 51, 171, 171, 226, 226, 263, 303], "ζ = 3/2": [26, 26, 55, 171, 171, 226, 226, 261, 304]}}, "density_of_states": {"bin_width_cm-1": 20, "percent_of_modes": [0, 1, 2, 3, 4, 6, 6, 4, 11, 11, 7, 11, 13, 16, 5, 0]}, "mean_frequency_cm-1": 197, "mean_frequency_by_element_cm-1": {"Ni": 178, "Cl": 206}, "debye_temperature_of_the_mean_frequency_K": 378, "widest_gap_cm-1": 0, "zero_point_energy_meV_per_atom": 36.6, "vibrational_free_energy_meV_per_atom": {"50 K": 36, "100 K": 34, "200 K": 19, "298 K": -7, "600 K": -127, "1000 K": -346}, "vibrational_entropy_J_per_K_mol_atoms": {"50 K": 2.2, "100 K": 8.3, "200 K": 20.4, "298 K": 29.2, "600 K": 45.9, "1000 K": 58.5}, "isochoric_heat_capacity_J_per_K_mol_atoms": {"50 K": 4.7, "100 K": 13.4, "200 K": 20.9, "298 K": 23.0, "600 K": 24.4, "1000 K": 24.8}, "isochoric_specific_heat_at_298_K_J_per_g_K": 0.532, "mean_on_site_force_constant_N_per_m": {"Ni": 128, "Cl": 97}, "rms_displacement_along_one_axis_at_298_K_Å": {"Ni": 0.101, "Cl": 0.105}, "rms_displacement_along_one_axis_at_0_K_Å": {"Ni": 0.046, "Cl": 0.053}, "rms_displacement_by_axis_at_298_K_Å": {"Ni": {"c": 0.121, "perpendicular to c": 0.09}, "Cl": {"c": 0.115, "perpendicular to c": 0.1}}}, "measured": ["The measured heat capacity is 23.9 J/(K·mol of atoms), at 298.15 K, from a thermochemical table (quoted by the CRC Handbook of Chemistry and Physics, 2000).", "The measured standard entropy is 32.57 J/(K·mol of atoms), at 298.15 K, from a thermochemical table (quoted by the CRC Handbook of Chemistry and Physics, 2000).", "A measured heat capacity is at constant pressure, and so tends to lie above one at constant volume. It also includes any share of the spins and of the conduction electrons.", "A measured entropy includes any share of the spins and of the conduction electrons, and what expansion adds, which a value at a fixed volume leaves out.", "Measured: heat capacity 71.7 J/(mol K) (298 K).", "Measured: standard entropy 97.65 J/(mol K) (298.15 K).", "Measured: standard entropy 97.4 J/(mol K) (298 K).", "Measured: standard entropy 98 J/(mol K) (trigonal, 298 K)."], "ground_state": {"method": "r²SCAN+U+rVV10", "program": "dft", "energy_above_hull_meV_per_atom": 0, "magnetic_order": "antiferromagnetic"}, "notes_on_the_results": {"notes": ["The zone's boundary is listed only where a wave doubles the cell. The softest mode there has 54% of its kinetic energy on Cl and 46% on Ni, and moves the atoms mostly perpendicular to c.", "The spectrum has no gap wider than 6 cm⁻¹.", "The forces are those of its calculated antiferromagnetic order at 0 K."]}, "run_times": {"this_property": ["r²SCAN+U+rVV10 single point, 7 runs (6 atoms, 128 k-points, spin-polarised): 11 to 22 s each on 4 vCPUs (AMD EPYC), summing to 1.9 min.", "r²SCAN+U+rVV10 single point, 20 runs (spin-polarised): from 10 s (12 atoms, 64 k-points) to 21 s (24 atoms, 32 k-points) on 16 vCPUs (AMD EPYC), summing to 5.0 min.", "PBEsol+U single point (6 atoms, 100 k-points, spin-polarised): 5 s on 4 vCPUs (AMD EPYC).", "PBEsol+U relaxation, 3 runs (6 atoms, spin-polarised): from 7 s (100 k-points, 2 steps) to 13 s (100 k-points, 9 steps) on 4 vCPUs (AMD EPYC), summing to 29 s.", "PBEsol+U single point with band energies, 3 runs (6 atoms, 289 k-points, spin-polarised): from 9 s (bands at 11 k-points) to 13 s (bands at 60 k-points) on 4 vCPUs (AMD EPYC), summing to 33 s.", "PBEsol+U DFPT permittivity and Born charges with their ground state (6 atoms, 128 k-points, further k-points of its own for the field's response, spin-polarised): 26 s on 4 vCPUs (AMD EPYC).", "phonopy, phonon spectrum and thermal properties from given force constants (3 atoms): 3 s on 4 vCPUs (Intel Xeon).", "phonopy, phonon density of states from given force constants (3 atoms): 2 s on 4 vCPUs (Intel Xeon).", "phonopy, phonon dispersion from given force constants (3 atoms): 2 s on 4 vCPUs (Intel Xeon).", "Together these used 95 vCPU-minutes."]}}